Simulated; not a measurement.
{"formula": "BaSr3O4", "space_group": "Cmmm", "property": "point defect", "of": {"defect": "Ba on Sr's site", "site": ["Sr", "4f", 0.25, 0.25, 0.5]}, "method": {"name": "DD-RSH-CAM supercell at one k-point, with the atoms held where r²SCAN left them after a search in PBEsol, and corrected for its size", "program": "VASP 6.6.1, with our DFT code for the band gap and the permittivities, and pydefect 0.10.1 for the correction"}, "notes": ["An electron that might trap itself beside it wasn't sought. Only the nearest neighbours are listed, so longer bonds may be left out.", "In our tests on nine oxides of Zn, Cd or main-group metals, DD-RSH-CAM's gap was always wider than the measured one, by 0.7 eV on average. So this gap may be too wide, and levels may lie nearer one edge or both than is given.", "The remaining notes are on the crystal's structure and ground state.", "The gap in r²SCAN is typically 20 to 30% too narrow, by our tests."], "caution": "Some of these results are doubtful; see the notes after them.", "structure": {"cell": {"a": 7.45, "b": 10.521, "c": 3.715}, "sites": [["Ba", "2a", 0, 0, 0], ["Sr", "2b", 0.5, 0, 0], ["Sr", "4f", 0.25, 0.25, 0.5], ["O", "4h", 0.261, 0, 0.5], ["O", "4i", 0, 0.255, 0]], "relaxed_in": "r²SCAN", "starting_structure": "a calculated one from the Alexandria database"}, "values": {"host_band_gap_eV": 5.64, "stable_charges": null, "transition_levels": [{"charges": "+1/0", "above_valence_band_eV": null, "below_conduction_band_eV": null}]}, "ground_state": {"method": "r²SCAN", "program": "our DFT code", "energy_above_hull_meV_per_atom": 26, "magnetic_order": "none"}, "notes_on_the_results": {"notes": ["Charges from +2 to −2 were calculated, in a supercell of 48 atoms whose images lie 9.8 Å apart. There, at one mean-value k-point, away from Γ, VASP relaxed 15 defect structures with PBEsol, and then, with r²SCAN, the best at each charge that the defect held. A relaxation stops, often at its first step in the second functional, once it is predicted to gain under 4 meV more in the first or 8 meV in the second, and that gain is counted. One that runs out of steps may have up to 50 meV left. The size correction (after Kumagai and Oba) uses a static permittivity of 23 to 25 by axis. Of two sites it is on the one that is lowest at a charge of 0, by 0.28 eV in PBEsol. Its other charges were started only there, and on another site its levels may differ.", "VASP then ran DD-RSH-CAM on three of the defect's structures and on the perfect cell, with the atoms held. Those are the states that were stable in r²SCAN or might become so, and the hybrid hasn't tested any other charge. The valence-band top is the perfect cell's highest level, moved by r²SCAN's step from its k-point to the true top, and the gap of 5.6 eV is DD-RSH-CAM's by our DFT code. DD-RSH-CAM's share of exact exchange falls from 100% at short range to 28% at long range, which is the inverse of the crystal's electronic permittivity, and is half way between at 0.3 Å.", "The study in r²SCAN has these doubts. A hole traps itself beside it by 0.22 eV, and in the perfect crystal by 0.40 eV, so the defect hardly binds it, and the energy and levels at a charge of +1 aren't counted. The hybrid ran only on its structures, so a level beside a charge of +1 isn't settled here either.", "As the Fermi level rises through the gap, the defect's charge seems to go from +1 to 0. (+1/0) isn't settled, and came out 1.13 eV above the valence-band top and 4.51 eV below the conduction-band bottom. No negative state was found to be stable in the gap.", "Counting from the valence-band top, the study from r²SCAN's energies, in HSE06's gap of 4.2 eV, has (+1/0) at 0.22 eV. That puts (+1/0) 3.95 eV below HSE06's conduction-band bottom. That study's energy at a charge of +1 isn't plain r²SCAN's, whose self-interaction tends to spread a carrier. The trapped hole's energy is taken from its orbital, as calculated in the same structure without that carrier. Not all of that study's levels are settled.", "At a charge of 0, it has 6 O at 2.73 Å, where Sr had 6 O at 2.63 Å. At a charge of +1, with one unpaired electron and 87% of the atoms' spin on one O, it has 6 O at 2.59 to 2.74 Å, where Sr had 6 O at 2.63 Å.", "The remaining notes are on the crystal's structure and ground state.", "Learned potentials relaxed some other structures of this formula and put them higher, and DFT didn't calculate them, so one may still be lower."], "on_the_method": {"known_error": "This sort of defect wasn't checked systematically, but donors' levels deeper than 0.1 eV were 0.4 eV from measured ones on average, and anion vacancies' 0.2 eV."}}, "run_times": {"this_property": ["Our DFT code, r²SCAN DFPT permittivity and Born charges with their ground state (8 atoms, 54 k-points, further k-points of its own for the field's response): 22 s on 4 vCPUs (AMD EPYC).", "Our DFT code, RPA@r²SCAN dielectric matrix at one q-point with its ground state (8 atoms, 9 k-points, 1,307 empty bands, 150 eV screening cutoff): 12 s on 16 vCPUs (AMD EPYC).", "Our DFT code, DD-RSH-CAM single point (8 atoms, 45 k-points): 17 s on 16 vCPUs (AMD EPYC).", "Our DFT code, DD-RSH-CAM's screened stand-in single point with band energies (8 atoms, 45 k-points, bands at 3 k-points): 26 s on 16 vCPUs (AMD EPYC).", "Our DFT code, r²SCAN single point (8 atoms, 54 k-points): 6 s on 4 vCPUs (AMD EPYC).", "Our DFT code, HSE06 single point with band energies (8 atoms, 45 k-points, bands at 3 k-points): 23 s on 16 vCPUs (AMD EPYC).", "Our DFT code, r²SCAN single point with band energies (8 atoms, 128 k-points, bands at 4 k-points): 5 s on 4 vCPUs (AMD EPYC).", "Our DFT code, r²SCAN DFPT Γ-point phonons, permittivity and Born charges with their ground state (8 atoms, 54 k-points, further k-points of its own for the field's response): 15 s on 16 vCPUs (AMD EPYC).", "pydefect, finite-size charge corrections, 17 runs: 2 to 3 s each on 4 vCPUs, summing to 39 s.", "Its runs, timed or not, include those on the perfect crystal, and the semilocal search for the defect's structures."]}}